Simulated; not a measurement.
{"material": "amorphous SiO₂/largely crystalline HfO₂ with an oxide layer of 75% Mg and 25% Ta", "family": "dipole layers between amorphous silica and largely crystalline hafnia", "design": {"dopant": "Mg", "codopant": "Ta", "share": 25}, "added_cations_1e14_per_cm2": {"Mg": 5.44, "Ta": 1.81}, "method": "Learned potentials made this structure. NEP89 quenched the two films, and PET-MAD relaxed them, and then, with every mass set to 25 u, melted the middle of the stack at 5000 K, held it at 3200 K for 4.5 ps, cooled it to 1400 K in 9 ps and then to 100 K, and relaxed it. r²SCAN at 500 eV (PAW, Γ point, dipole correction) then relaxed it for up to 12 steps, towards 0.12 eV/Å. Atoms tagged 0 stayed where the potentials put them, and those tagged 2 moved as one body. The undoped stacks' and crystalline oxides' values were calculated beforehand in the DFT code, with the same PAW files. A threshold shift is the vacuum step of a blank, which is the same stack with a layer of HfO₂, less this stack's.", "check_against_measurements": "This method missed its check: for six elements, differences between mean shifts were 0.32 V off, where 0.25 was allowed and predicting no change gives 0.44. That supports a large change's direction, and not its size. The other quantities are unchecked.", "limits": "There is no silicon channel, gate metal or fixed charge, and the layer was put at the interface by hand. The potentials have no explicit long-range electrostatics. PET-MAD's energies favour large dipoles more than r²SCAN's do, so it probably exaggerates differences between layers. The slab's free faces can set its gap. The melt's height is fixed by an assumed volume for each oxide, which the added thickness mostly repeats.", "note": "This is one small glass. Its step scatters from glass to glass by 0.6 to 1.2 V, depending on the layer, so only the mean of many is a prediction. A state's shares are as the DFT code divides it among the atoms, and another division would give other shares.", "zero_of_the_shifts": "The blank only adds HfO₂ to HfO₂, which should shift nothing, yet its vacuum step lies 0.26 ± 0.05 V from that of the stack with no layer, for an unknown cause. So the zero of these shifts is unsure by about that much, and those from the blank were mostly more negative than the measured ones.", "threshold_shift_of_all_cells_V": {"mean": -0.267, "standard_error": 0.081, "cells": 128, "mean_from_the_stack_with_no_layer": -0.003}, "r2SCAN": {"vacuum_step_hafnia_less_silica_eV": -1.352, "slab_gap_eV": 4.007, "highest_filled_state_shares": {"O": 0.95, "Si": 0.04, "Hf": 0.0, "Mg": 0.01, "Ta": 0.0}, "lowest_empty_state_shares": {"O": 0.35, "Si": 0.01, "Hf": 0.06, "Mg": 0.01, "Ta": 0.57}, "threshold_shift_V": -0.647, "largest_force_left_eV_per_angstrom": 1.723, "dopants": {"Mg": {"effective_coordination_number": 3.66, "oxygen_bond_angstrom": 1.98, "share_of_its_oxygens_on_Si": 0.35, "share_of_its_oxygens_on_Hf": 0.55}, "Ta": {"effective_coordination_number": 4.25, "oxygen_bond_angstrom": 1.888, "share_of_its_oxygens_on_Si": 0.33, "share_of_its_oxygens_on_Hf": 0.44}}, "Si_O_Si_bridges": 44, "oxygens_on_one_Si": 8, "O_O_bonds": 0}, "HSE06_on_that_structure": {"vacuum_step_hafnia_less_silica_eV": -1.455, "slab_gap_eV": 5.223}, "structure_from_the_learned_potentials": {"cell_angstrom": [10.5, 10.5, 28.0], "elements": "O O O O Si O O Si O O O Si O O Si O O Si O O O O O O O O O O Si O Si O Si O O Si O Si O O O O Si O Si O O Si O O Si Si Si O O Si O O O O O Si Si O Si Si O Si Si Si O O O O O O O O O O O Hf Hf O Hf Hf O O O O O O O O O O O O O Hf O Hf O Hf O O O Hf O O O O Hf O O O O O Hf O Hf O Hf Hf Hf Hf Hf Hf Hf Hf O O O Hf Hf O O Hf O O O Hf O Hf O O O O Mg Ta O O O Mg Mg O Mg O Mg O Mg Ta O", "tags": "1011110101001111001100110100100110001000100101010101011100000001010010011121111122212121112221212222221212111222111122121121111121221222222211121111111111111111111", "positions_angstrom": [[1.183, 1.786, 9.93], [8.316, 8.392, 5.346], [5.241, 3.632, 11.396], [0.984, 0.931, 12.416], [1.356, 2.197, 11.498], [8.728, 5.058, 12.253], [6.318, 6.711, 5.167], [4.416, 2.266, 11.348], [1.421, 1.264, 5.421], [4.435, 1.683, 9.844], [6.534, 1.057, 5.846], [5.37, 5.598, 5.859], [4.172, 3.872, 15.067], [4.216, 5.399, 9.711], [8.313, 9.035, 11.607], [0.406, 3.467, 11.832], [9.181, 1.003, 5.487], [1.27, 0.757, 8.718], [5.895, 10.102, 10.428], [8.564, 2.511, 12.279], [0.269, 9.429, 5.622], [5.67, 9.144, 5.654], [8.041, 7.582, 12.204], [3.206, 7.599, 8.606], [2.613, 5.385, 7.462], [6.28, 5.961, 11.316], [7.86, 4.992, 8.023], [8.038, 2.604, 7.204], [4.874, 5.198, 11.189], [3.978, 0.631, 5.622], [2.709, 4.539, 6.078], [9.39, 6.235, 9.827], [2.432, 8.596, 9.653], [3.137, 3.019, 6.375], [5.168, 0.045, 7.919], [8.206, 8.943, 8.246], [1.191, 9.638, 9.128], [0.126, 0.5, 6.005], [1.202, 4.577, 5.486], [2.591, 0.856, 7.791], [2.89, 2.592, 11.813], [9.595, 8.329, 7.667], [6.825, 8.054, 5.928], [3.841, 5.544, 12.426], [2.78, 1.459, 6.29], [3.488, 9.77, 10.0], [8.992, 4.563, 5.684], [7.444, 6.089, 12.466], [10.44, 6.802, 5.693], [4.818, 9.136, 12.826], [10.389, 5.257, 6.166], [0.222, 10.211, 13.155], [3.793, 6.082, 8.303], [9.861, 9.41, 11.989], [9.167, 3.657, 9.896], [5.71, 10.179, 12.07], [3.939, 5.173, 5.19], [8.042, 10.459, 7.68], [7.034, 8.044, 7.557], [0.086, 0.824, 7.617], [4.993, 6.322, 7.259], [9.786, 8.22, 6.052], [7.77, 4.099, 6.674], [8.432, 8.946, 9.908], [9.235, 4.966, 8.893], [4.725, 0.129, 9.449], [6.305, 4.276, 6.015], [5.329, 0.082, 6.296], [9.328, 3.759, 11.5], [7.97, 1.132, 6.569], [10.423, 5.112, 7.801], [1.674, 7.75, 10.742], [6.831, 5.813, 13.904], [7.334, 3.566, 18.864], [5.882, 7.054, 22.779], [2.105, 7.066, 18.865], [4.792, 3.56, 19.11], [7.692, 5.307, 16.982], [4.799, 0.128, 19.056], [4.813, 8.764, 17.234], [8.644, 1.803, 21.016], [1.924, 8.8, 22.405], [4.51, 0.051, 21.306], [10.06, 0.028, 19.233], [9.758, 3.553, 21.306], [6.27, 5.342, 18.73], [5.922, 5.298, 20.823], [10.046, 3.518, 19.181], [10.176, 9.025, 17.174], [7.349, 10.104, 12.354], [8.323, 7.049, 22.831], [3.072, 0.05, 22.83], [3.395, 5.301, 21.017], [2.259, 8.703, 16.899], [0.631, 7.053, 22.777], [5.042, 5.408, 17.104], [5.882, 3.55, 22.78], [0.674, 8.799, 20.82], [3.072, 3.55, 22.833], [1.923, 5.3, 22.405], [8.323, 0.05, 22.829], [7.176, 8.8, 22.406], [3.809, 0.154, 15.288], [1.924, 1.798, 22.405], [10.263, 4.98, 17.133], [0.672, 5.301, 20.819], [2.447, 1.885, 17.166], [0.996, 8.806, 18.708], [4.778, 7.013, 19.145], [3.395, 1.802, 21.016], [8.646, 8.8, 21.016], [8.643, 5.302, 21.015], [8.851, 7.129, 17.312], [10.054, 7.036, 19.001], [6.769, 1.825, 14.502], [9.8, 7.017, 15.536], [8.323, 3.552, 22.833], [5.922, 1.792, 20.823], [3.573, 7.073, 17.397], [0.672, 1.792, 20.821], [3.574, 3.562, 17.462], [7.676, 8.841, 17.157], [7.175, 1.799, 22.407], [6.197, 8.786, 18.693], [3.575, 0.052, 17.266], [1.006, 5.273, 18.678], [1.027, 1.798, 18.702], [8.87, 3.447, 17.482], [4.509, 3.552, 21.309], [6.192, 1.792, 18.668], [3.072, 7.05, 22.83], [5.923, 8.798, 20.823], [10.126, 1.728, 17.27], [9.76, 0.052, 21.304], [7.175, 5.3, 22.407], [3.395, 8.801, 21.016], [0.632, 3.552, 22.775], [4.51, 7.052, 21.306], [5.882, 0.052, 22.779], [0.631, 0.051, 22.777], [7.321, 0.042, 19.04], [8.796, 0.065, 17.66], [7.322, 7.044, 18.88], [9.76, 7.051, 21.304], [2.108, 3.576, 18.961], [1.481, 5.035, 14.253], [4.954, 1.909, 17.038], [1.266, 9.296, 13.97], [6.29, 5.228, 15.578], [8.494, 2.006, 14.082], [2.083, 10.5, 18.798], [7.664, 1.719, 17.157], [2.479, 5.282, 17.103], [4.868, 1.762, 14.97], [3.429, 9.103, 14.159], [3.541, 6.99, 15.078], [0.67, 8.412, 15.593], [9.607, 0.423, 14.181], [10.252, 5.163, 15.142], [9.102, 3.421, 15.15], [10.382, 7.804, 10.057], [3.25, 5.336, 14.219], [5.099, 1.209, 12.391]]}, "structure_after_r2SCAN": {"cell_angstrom": [10.5, 10.5, 28.0], "elements": "O O O O Si O O Si O O O Si O O Si O O Si O O O O O O O O O O Si O Si O Si O O Si O Si O O O O Si O Si O O Si O O Si Si Si O O Si O O O O O Si Si O Si Si O Si Si Si O O O O O O O O O O O Hf Hf O Hf Hf O O O O O O O O O O O O O Hf O Hf O Hf O O O Hf O O O O Hf O O O O O Hf O Hf O Hf Hf Hf Hf Hf Hf Hf Hf O O O Hf Hf O O Hf O O O Hf O Hf O O O O Mg Ta O O O Mg Mg O Mg O Mg O Mg Ta O", "tags": "1011110101001111001100110100100110001000100101010101011100000001010010011121111122212121112221212222221212111222111122121121111121221222222211121111111111111111111", "positions_angstrom": [[1.216, 1.766, 9.94], [8.316, 8.392, 5.346], [5.391, 3.571, 11.283], [1.005, 1.046, 12.464], [1.43, 2.24, 11.485], [8.867, 4.991, 12.321], [6.318, 6.711, 5.167], [4.487, 2.264, 11.266], [1.421, 1.264, 5.421], [4.434, 1.675, 9.783], [6.534, 1.057, 5.846], [5.37, 5.598, 5.859], [4.267, 3.648, 14.6], [4.296, 5.339, 9.642], [8.414, 9.084, 11.554], [0.512, 3.539, 11.718], [9.181, 1.003, 5.487], [1.27, 0.757, 8.718], [6.018, 10.172, 10.298], [8.789, 2.346, 12.209], [0.269, 9.429, 5.622], [5.67, 9.144, 5.654], [8.198, 7.577, 12.029], [3.215, 7.587, 8.631], [2.613, 5.385, 7.462], [6.53, 5.857, 11.018], [7.86, 4.992, 8.023], [8.038, 2.604, 7.204], [5.078, 5.15, 11.052], [3.978, 0.631, 5.622], [2.709, 4.539, 6.078], [9.392, 6.232, 9.832], [2.47, 8.6, 9.678], [3.137, 3.019, 6.375], [5.168, 0.045, 7.919], [8.206, 8.943, 8.246], [1.242, 9.644, 9.144], [0.126, 0.5, 6.005], [1.202, 4.577, 5.486], [2.591, 0.856, 7.791], [2.985, 2.591, 11.779], [9.595, 8.329, 7.667], [6.825, 8.054, 5.928], [4.1, 5.55, 12.287], [2.78, 1.459, 6.29], [3.56, 9.746, 10.025], [8.992, 4.563, 5.684], [7.572, 6.099, 12.271], [10.44, 6.802, 5.693], [5.016, 8.947, 12.474], [10.389, 5.257, 6.166], [0.329, 10.22, 13.085], [3.793, 6.082, 8.303], [9.961, 9.462, 11.889], [9.141, 3.662, 9.887], [5.831, 10.139, 11.911], [3.939, 5.173, 5.19], [8.042, 10.459, 7.68], [7.034, 8.044, 7.557], [0.086, 0.824, 7.617], [4.993, 6.322, 7.259], [9.786, 8.22, 6.052], [7.77, 4.099, 6.674], [8.47, 8.985, 9.882], [9.235, 4.966, 8.893], [4.749, 0.128, 9.428], [6.305, 4.276, 6.015], [5.329, 0.082, 6.296], [9.41, 3.685, 11.477], [7.97, 1.132, 6.569], [10.423, 5.112, 7.801], [1.728, 7.763, 10.785], [6.805, 5.955, 13.643], [7.861, 3.361, 18.12], [6.435, 6.967, 22.07], [2.618, 6.949, 18.19], [5.329, 3.481, 18.439], [8.094, 5.119, 16.31], [5.365, 0.012, 18.405], [5.338, 8.674, 16.557], [9.198, 1.716, 20.307], [2.478, 8.713, 21.696], [5.064, -0.036, 20.597], [10.559, -0.09, 18.464], [10.311, 3.466, 20.596], [6.753, 5.212, 17.998], [6.476, 5.21, 20.114], [10.59, 3.5, 18.477], [10.705, 8.807, 16.481], [7.439, 10.138, 12.325], [8.877, 6.962, 22.122], [3.625, -0.037, 22.12], [3.949, 5.214, 20.308], [2.785, 8.71, 16.389], [1.184, 6.966, 22.068], [5.443, 5.235, 16.426], [6.435, 3.463, 22.071], [1.227, 8.712, 20.111], [3.625, 3.463, 22.124], [2.477, 5.213, 21.696], [8.876, -0.037, 22.12], [7.73, 8.712, 21.697], [4.184, 0.086, 14.741], [2.478, 1.711, 21.696], [10.654, 5.049, 16.425], [1.226, 5.214, 20.11], [2.933, 1.779, 16.532], [1.489, 8.746, 18.045], [5.324, 6.911, 18.443], [3.948, 1.715, 20.307], [9.2, 8.713, 20.307], [9.197, 5.214, 20.306], [9.317, 6.978, 16.618], [10.567, 6.942, 18.342], [6.84, 2.676, 14.144], [10.077, 6.979, 14.779], [8.876, 3.465, 22.124], [6.476, 1.705, 20.114], [4.074, 7.026, 16.771], [1.225, 1.705, 20.112], [4.046, 3.474, 16.82], [8.187, 8.713, 16.435], [7.728, 1.712, 21.698], [6.762, 8.703, 17.965], [4.049, -0.052, 16.694], [1.461, 5.227, 17.966], [1.538, 1.725, 18.029], [9.418, 3.411, 16.795], [5.063, 3.465, 20.6], [6.705, 1.673, 17.965], [3.625, 6.963, 22.121], [6.476, 8.711, 20.114], [10.626, 1.688, 16.622], [10.314, -0.036, 20.595], [7.728, 5.213, 21.698], [3.948, 8.714, 20.307], [1.185, 3.465, 22.066], [5.063, 6.965, 20.597], [6.436, -0.035, 22.07], [1.184, -0.036, 22.068], [7.895, 0.024, 18.138], [9.397, -0.077, 16.753], [7.829, 6.921, 18.164], [10.314, 6.964, 20.595], [2.6, 3.556, 18.256], [1.641, 5.045, 13.764], [5.429, 1.824, 16.427], [1.51, 9.302, 13.642], [6.605, 4.623, 14.906], [8.558, 1.971, 14.079], [2.599, 10.452, 18.238], [8.196, 1.587, 16.07], [2.912, 5.228, 16.276], [5.042, 1.766, 14.385], [3.604, 9.042, 13.733], [3.522, 7.099, 14.589], [1.23, 8.011, 14.987], [9.688, 0.254, 14.183], [10.264, 5.162, 14.214], [9.503, 3.382, 14.683], [10.426, 7.761, 10.156], [3.361, 5.278, 14.024], [5.177, 1.153, 12.281]]}, "run_times": ["melt and quench of 2 cells with the learned potential PET-MAD, 64 runs (163 atoms): 2,509 to 5,820 s each on 4 vCPUs (AMD EPYC, Intel Xeon).", "r²SCAN relaxation, 128 runs (163 atoms): 96 to 949 s each on 16 vCPUs (AMD EPYC, Intel Xeon).", "HSE06 single point, 4 runs (163 atoms): 372 to 1,101 s each on 16 vCPUs (AMD EPYC, Intel Xeon)."]}